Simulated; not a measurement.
{"material": "amorphous SiO₂/largely crystalline HfO₂ with an oxide layer of 75% V and 25% Ge", "family": "dipole layers between amorphous silica and largely crystalline hafnia", "design": {"dopant": "Ge", "codopant": "V", "share": 75}, "added_cations_1e14_per_cm2": {"Ge": 1.81, "V": 5.44}, "method": "Learned potentials made this structure. NEP89 quenched the two films, and PET-MAD relaxed them, and then, with every mass set to 25 u, melted the middle of the stack at 5000 K, held it at 3200 K for 4.5 ps, cooled it to 1400 K in 9 ps and then to 100 K, and relaxed it. r²SCAN at 500 eV (PAW, Γ point, dipole correction) then relaxed it for up to 12 steps, towards 0.12 eV/Å. Atoms tagged 0 stayed where the potentials put them, and those tagged 2 moved as one body. The undoped stacks' and crystalline oxides' values were calculated beforehand in the DFT code, with the same PAW files. A threshold shift is the vacuum step of a blank, which is the same stack with a layer of HfO₂, less this stack's.", "check_against_measurements": "This method missed its check: for six elements, differences between mean shifts were 0.32 V off, where 0.25 was allowed and predicting no change gives 0.44. That supports a large change's direction, and not its size. The other quantities are unchecked. No measured shift was compared for Ge. No measured shift was compared for V.", "limits": "There is no silicon channel, gate metal or fixed charge, and the layer was put at the interface by hand. The potentials have no explicit long-range electrostatics. PET-MAD's energies favour large dipoles more than r²SCAN's do, so it probably exaggerates differences between layers. The slab's free faces can set its gap. The melt's height is fixed by an assumed volume for each oxide, which the added thickness mostly repeats.", "note": "This is one small glass. Its step scatters from glass to glass by 0.6 to 1.2 V, depending on the layer, so only the mean of many is a prediction. A state's shares are as the DFT code divides it among the atoms, and another division would give other shares.", "zero_of_the_shifts": "The blank only adds HfO₂ to HfO₂, which should shift nothing, yet its vacuum step lies 0.26 ± 0.05 V from that of the stack with no layer, for an unknown cause. So the zero of these shifts is unsure by about that much, and those from the blank were mostly more negative than the measured ones.", "threshold_shift_of_all_cells_V": {"mean": -0.283, "standard_error": 0.065, "cells": 126, "mean_from_the_stack_with_no_layer": -0.012}, "r2SCAN": {"vacuum_step_hafnia_less_silica_eV": -0.396, "slab_gap_eV": 1.219, "highest_filled_state_shares": {"O": 0.96, "Si": 0.0, "Hf": 0.04, "V": 0.0, "Ge": 0.0}, "lowest_empty_state_shares": {"O": 0.23, "Si": 0.0, "Hf": 0.03, "V": 0.74, "Ge": 0.0}, "threshold_shift_V": -0.52, "largest_force_left_eV_per_angstrom": 1.71, "dopants": {"Ge": {"effective_coordination_number": 3.89, "oxygen_bond_angstrom": 1.758, "share_of_its_oxygens_on_Si": 0.14, "share_of_its_oxygens_on_Hf": 0.43}, "V": {"effective_coordination_number": 3.97, "oxygen_bond_angstrom": 1.724, "share_of_its_oxygens_on_Si": 0.21, "share_of_its_oxygens_on_Hf": 0.58}}, "Si_O_Si_bridges": 44, "oxygens_on_one_Si": 8, "O_O_bonds": 0}, "structure_from_the_learned_potentials": {"cell_angstrom": [10.5, 10.5, 30.0], "elements": "O O O O O O O O O O Si O O Si O Si O Si Si Si O O Si O Si Si O O O O O O O O O Si Si Si Si O O O O Si Si Si Si O O O O O O Si O Si Si Si O Si Si O O O Si O O O O O O O O O Hf O O Hf O O O O Hf Hf O Hf Hf O O O O O O O Hf Hf Hf O O O Hf O O O O Hf O O O O O Hf Hf O O O O Hf O O O Hf Hf O O Hf Hf O O O Hf O Hf O O Hf Hf O Hf O Hf O O O O O O O O V O V O Ge V V O O O O O O O O O O V V O Ge O", "tags": "111111010110011001101100110001111110100000001100101011010100010101000000212212122222111121121111122112211112221212222211212122112222211111212211111111111111111111111111111", "positions_angstrom": [[1.763, 5.538, 11.312], [3.672, 6.838, 12.581], [0.744, 6.036, 13.583], [1.196, 0.453, 10.088], [0.106, 7.723, 11.685], [10.332, 2.503, 10.951], [4.453, 9.65, 6.803], [9.281, 0.832, 13.046], [8.537, 1.467, 6.354], [8.347, 7.313, 10.437], [3.325, 5.504, 11.702], [7.376, 3.233, 5.041], [0.946, 4.693, 7.043], [3.28, 2.601, 12.603], [5.74, 0.178, 10.66], [6.876, 3.673, 8.964], [5.668, 2.308, 6.566], [5.37, 0.277, 12.238], [1.248, 2.076, 10.288], [7.638, 4.477, 6.082], [7.504, 4.766, 9.983], [6.982, 2.117, 9.423], [7.037, 1.801, 5.826], [3.736, 7.984, 8.862], [1.94, 1.552, 15.249], [10.338, 10.259, 9.548], [4.227, 7.091, 6.455], [0.634, 2.072, 6.634], [2.06, 8.692, 6.936], [9.282, 9.833, 10.676], [3.719, 4.174, 12.553], [4.082, 5.655, 10.278], [6.695, 0.232, 13.141], [2.284, 2.281, 13.85], [0.028, 3.393, 17.456], [10.15, 5.696, 7.067], [9.14, 8.384, 11.388], [1.544, 3.213, 7.372], [5.978, 0.838, 9.213], [6.539, 0.26, 5.449], [0.088, 8.867, 8.768], [5.784, 6.479, 8.432], [7.687, 3.846, 7.58], [4.573, 2.698, 7.692], [4.894, 7.888, 12.38], [4.776, 6.956, 9.604], [0.469, 8.68, 7.186], [9.09, 5.178, 5.941], [5.472, 7.716, 10.867], [5.279, 3.87, 8.607], [4.494, 9.438, 12.592], [10.352, 9.984, 6.411], [2.496, 2.348, 11.239], [8.171, 10.219, 13.52], [9.738, 0.863, 8.541], [0.443, 6.157, 11.983], [5.798, 6.813, 6.824], [8.773, 5.786, 10.014], [4.536, 1.378, 8.648], [9.944, 0.983, 6.941], [3.575, 8.362, 7.273], [5.986, 7.473, 13.524], [6.461, 5.6, 5.995], [0.451, 1.042, 15.553], [6.073, 9.755, 6.666], [4.552, 1.608, 12.643], [9.519, 5.755, 8.56], [6.605, 8.215, 6.514], [3.15, 3.108, 7.031], [6.627, 10.364, 8.082], [1.504, 2.949, 8.96], [10.481, 7.232, 6.669], [4.625, 1.366, 23.142], [3.02, 2.522, 21.312], [1.123, 8.087, 24.531], [1.12, 9.341, 22.948], [3.863, 0.132, 18.151], [6.372, 5.503, 23.431], [2.497, 10.439, 20.959], [1.125, 6.616, 23.143], [6.371, 4.128, 24.901], [8.119, 9.343, 22.948], [9.872, 5.504, 23.431], [4.625, 2.836, 24.533], [9.898, 3.755, 13.503], [1.191, 1.822, 20.899], [8.624, 6.31, 17.755], [0.428, 3.565, 20.39], [8.122, 6.619, 23.141], [6.592, 2.407, 17.29], [9.906, 0.791, 21.203], [1.126, 4.09, 22.951], [6.601, 0.145, 18.684], [4.351, 8.505, 16.456], [4.704, 6.163, 20.48], [1.012, 5.412, 20.335], [8.136, 0.488, 20.266], [2.874, 1.688, 24.959], [2.872, 4.129, 24.909], [9.815, 8.113, 17.37], [8.785, 2.397, 17.39], [9.868, 1.689, 24.958], [2.875, 6.94, 24.959], [5.753, 4.327, 20.79], [6.305, 6.846, 21.391], [5.515, 7.209, 17.582], [4.408, 7.915, 19.307], [6.372, 9.38, 24.906], [8.123, 1.371, 23.132], [4.623, 6.618, 23.14], [2.907, 5.663, 21.216], [9.87, 0.253, 23.432], [4.923, 2.528, 21.307], [6.371, 6.937, 24.958], [9.873, 6.939, 24.957], [4.629, 9.342, 22.946], [4.62, 4.091, 22.95], [2.872, 0.254, 23.431], [6.398, 0.956, 21.294], [5.089, 2.376, 19.246], [1.122, 1.366, 23.148], [2.834, 9.284, 19.464], [4.624, 8.087, 24.531], [8.45, 9.039, 20.266], [2.873, 9.38, 24.9], [8.123, 2.837, 24.527], [9.929, 9.942, 16.206], [9.196, 0.509, 17.797], [8.123, 4.095, 22.945], [6.377, 1.686, 24.956], [8.122, 8.088, 24.532], [9.871, 4.131, 24.902], [6.375, 0.251, 23.43], [5.312, 0.542, 16.173], [8.083, 2.494, 19.382], [6.758, 4.006, 19.005], [8.173, 7.189, 20.864], [2.257, 4.414, 18.652], [1.123, 2.839, 24.535], [1.752, 7.506, 19.525], [2.874, 5.501, 23.436], [9.868, 9.38, 24.903], [7.846, 4.541, 17.324], [5.219, 5.506, 18.587], [1.602, 1.639, 18.902], [1.555, 6.775, 16.459], [5.109, 5.976, 15.776], [7.188, 7.538, 18.524], [2.791, 0.128, 15.281], [0.928, 7.581, 17.889], [9.73, 5.336, 11.262], [6.413, 6.415, 14.85], [8.411, 8.77, 12.782], [8.857, 4.306, 14.805], [1.627, 3.051, 17.932], [9.307, 2.48, 12.398], [1.571, 9.249, 17.796], [8.534, 2.759, 15.462], [7.379, 5.105, 14.238], [9.619, 5.715, 15.71], [0.138, 8.524, 14.886], [8.025, 5.52, 19.618], [7.261, 7.218, 16.084], [8.326, 10.073, 15.116], [7.811, 2.822, 12.058], [9.926, 6.188, 21.324], [5.605, 1.225, 17.995], [3.957, 10.133, 16.457], [2.488, 2.535, 16.443], [0.389, 6.85, 15.064], [10.482, 6.118, 18.618]]}, "structure_after_r2SCAN": {"cell_angstrom": [10.5, 10.5, 30.0], "elements": "O O O O O O O O O O Si O O Si O Si O Si Si Si O O Si O Si Si O O O O O O O O O Si Si Si Si O O O O Si Si Si Si O O O O O O Si O Si Si Si O Si Si O O O Si O O O O O O O O O Hf O O Hf O O O O Hf Hf O Hf Hf O O O O O O O Hf Hf Hf O O O Hf O O O O Hf O O O O O Hf Hf O O O O Hf O O O Hf Hf O O Hf Hf O O O Hf O Hf O O Hf Hf O Hf O Hf O O O O O O O O V O V O Ge V V O O O O O O O O O O V V O Ge O", "tags": "111111010110011001101100110001111110100000001100101011010100010101000000212212122222111121121111122112211112221212222211212122112222211111212211111111111111111111111111111", "positions_angstrom": [[1.74, 5.527, 11.312], [3.627, 6.85, 12.549], [0.674, 5.861, 13.578], [1.191, 0.464, 10.095], [0.079, 7.679, 11.738], [10.327, 2.516, 10.97], [4.453, 9.65, 6.803], [9.272, 0.815, 13.035], [8.537, 1.467, 6.354], [8.347, 7.31, 10.432], [3.303, 5.508, 11.673], [7.376, 3.233, 5.041], [0.946, 4.693, 7.043], [3.309, 2.618, 12.583], [5.763, 0.163, 10.662], [6.876, 3.673, 8.964], [5.668, 2.308, 6.566], [5.4, 0.269, 12.245], [1.236, 2.089, 10.298], [7.638, 4.477, 6.082], [7.491, 4.772, 9.978], [6.981, 2.116, 9.405], [7.037, 1.801, 5.826], [3.736, 7.984, 8.862], [2.137, 1.612, 15.281], [10.341, 10.258, 9.548], [4.227, 7.091, 6.455], [0.634, 2.072, 6.634], [2.06, 8.692, 6.936], [9.306, 9.816, 10.687], [3.748, 4.191, 12.514], [4.042, 5.664, 10.245], [6.712, 0.235, 13.173], [2.351, 2.33, 13.855], [-0.06, 3.457, 17.607], [10.15, 5.696, 7.067], [9.132, 8.373, 11.399], [1.544, 3.213, 7.372], [5.978, 0.838, 9.213], [6.539, 0.26, 5.449], [0.088, 8.867, 8.768], [5.784, 6.479, 8.432], [7.687, 3.846, 7.58], [4.573, 2.698, 7.692], [4.89, 7.859, 12.389], [4.77, 6.954, 9.601], [0.469, 8.68, 7.186], [9.09, 5.178, 5.941], [5.475, 7.682, 10.879], [5.279, 3.87, 8.607], [4.539, 9.422, 12.618], [10.352, 9.984, 6.411], [2.489, 2.363, 11.24], [8.187, 10.194, 13.555], [9.738, 0.863, 8.541], [0.411, 6.109, 11.987], [5.798, 6.813, 6.824], [8.764, 5.784, 10.006], [4.536, 1.378, 8.648], [9.944, 0.983, 6.941], [3.575, 8.362, 7.273], [5.928, 7.367, 13.568], [6.461, 5.6, 5.995], [0.779, 0.801, 15.477], [6.073, 9.755, 6.666], [4.569, 1.606, 12.607], [9.519, 5.755, 8.56], [6.605, 8.215, 6.514], [3.15, 3.108, 7.031], [6.627, 10.364, 8.082], [1.504, 2.949, 8.96], [10.481, 7.232, 6.669], [4.571, 2.221, 23.434], [2.922, 2.015, 21.647], [1.069, 8.942, 24.824], [1.066, 10.196, 23.241], [3.878, 0.101, 18.061], [6.318, 6.357, 23.723], [1.955, 10.284, 20.497], [1.071, 7.47, 23.436], [6.317, 4.983, 25.194], [8.065, 10.198, 23.241], [9.818, 6.359, 23.724], [4.571, 3.69, 24.825], [9.656, 3.668, 13.561], [1.137, 1.669, 20.902], [8.482, 6.25, 17.828], [0.656, 3.604, 20.736], [8.068, 7.473, 23.434], [6.584, 2.265, 17.544], [9.816, 1.081, 21.507], [1.072, 4.945, 23.244], [6.595, 0.143, 19.216], [4.078, 8.308, 16.539], [4.653, 6.172, 20.61], [0.978, 5.488, 20.611], [8.042, 0.538, 20.879], [2.82, 2.543, 25.251], [2.818, 4.984, 25.202], [9.692, 7.973, 17.366], [8.784, 2.285, 17.614], [9.814, 2.544, 25.251], [2.82, 7.794, 25.252], [5.529, 4.279, 20.899], [6.228, 6.891, 21.574], [5.381, 7.068, 17.663], [4.325, 7.817, 19.319], [6.318, 10.234, 25.199], [8.069, 2.226, 23.425], [4.569, 7.473, 23.432], [2.826, 6.002, 21.364], [9.816, 1.108, 23.724], [4.724, 2.538, 21.379], [6.317, 7.792, 25.251], [9.818, 7.794, 25.25], [4.575, 10.197, 23.239], [4.566, 4.945, 23.243], [2.818, 1.108, 23.724], [6.29, 1.288, 21.609], [4.88, 2.223, 19.367], [1.068, 2.221, 23.441], [2.693, 9.203, 19.173], [4.57, 8.942, 24.823], [8.353, 9.107, 20.645], [2.819, 10.235, 25.193], [8.069, 3.692, 24.82], [10.088, 9.845, 16.194], [9.394, 0.463, 17.713], [8.069, 4.95, 23.238], [6.323, 2.541, 25.248], [8.068, 8.942, 24.825], [9.817, 4.986, 25.195], [6.321, 1.105, 23.723], [5.877, 0.042, 16.478], [8.068, 2.405, 19.626], [6.755, 3.951, 19.211], [8.1, 7.207, 20.988], [2.15, 4.579, 18.775], [1.069, 3.694, 24.828], [1.656, 7.436, 19.458], [2.82, 6.356, 23.728], [9.814, 10.235, 25.196], [7.733, 4.456, 17.489], [5.185, 5.405, 18.712], [1.596, 1.844, 18.946], [1.349, 6.476, 16.515], [4.909, 5.858, 15.818], [7.06, 7.481, 18.605], [3.337, 0.49, 15.38], [0.759, 7.357, 17.905], [9.709, 5.301, 11.248], [6.232, 6.255, 14.907], [8.366, 8.758, 12.771], [8.669, 4.151, 14.924], [1.59, 3.232, 17.964], [9.225, 2.438, 12.363], [1.399, 9.093, 17.627], [8.528, 2.622, 15.684], [7.133, 4.855, 14.376], [9.424, 5.608, 15.715], [0.128, 8.33, 14.886], [7.91, 5.499, 19.78], [7.084, 7.042, 16.153], [8.431, 10.02, 15.125], [7.725, 2.701, 11.963], [9.898, 6.463, 21.531], [5.639, 1.067, 18.269], [4.3, 10.031, 16.431], [2.402, 2.758, 16.434], [0.264, 6.651, 15.058], [10.3, 6.067, 18.802]]}, "run_times": ["melt and quench of 2 cells with the learned potential PET-MAD, 64 runs (171 atoms): 2,425 to 5,981 s each on 4 vCPUs (AMD EPYC, Intel Xeon).", "r²SCAN relaxation, 128 runs (171 atoms): 120 to 1,253 s each on 16 vCPUs (AMD EPYC, Intel Xeon).", "HSE06 single point, 4 runs (171 atoms): 640 to 1,909 s each on 16 vCPUs (AMD EPYC, Intel Xeon)."]}